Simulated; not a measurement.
{"formula": "LiCaSi2", "space_group": "Pnma", "property": "surface energy and work function", "of": {"face": "(0 0 1)", "termination": "Si, with Ca at 0.40 Å beneath it as cut"}, "method": {"name": "r²SCAN on a slab", "program": "dft", "known_error": "In our r²SCAN tests, work functions were 0.2 eV too low on average and up to 0.7 (37 faces of 16 crystals), and five elements' mean surface energies within 21% of measurement; compounds' are untested."}, "notes": ["The surface stress is rough: in our test on one face of a metal, it went from 0.8 to 1.9 N/m with the mesh and the thickness.", "The cut breaks 19.8 Ca–Si (3.20 to 3.24 Å), 13.2 Li–Ca (3.45 Å) and 6.6 Li–Si (2.65 Å) bonds per nm², for the two new faces together.", "The slab is bare and stoichiometric. A learned potential (PET-OMat) chose its cut and starting positions, from which r²SCAN relaxed it. A reconstruction may have been missed, and no other thickness was tried."], "structure": {"cell": {"a": 7.953, "b": 3.802, "c": 10.638}, "sites": [["Li", "4c", 0.0011, 0.25, 0.1119], ["Ca", "4c", 0.3671, 0.25, 0.8641], ["Si", "4c", 0.2688, 0.25, 0.5685], ["Si", "4c", 0.3328, 0.25, 0.1734]], "relaxed_in": "r²SCAN", "starting_structure": "a measured one from the Crystallography Open Database", "slab": {"atoms": 16, "thickness_A": 10.6, "surface_cell": {"a": 3.8, "b": 7.95, "gamma": 90.0}}}, "values": {"surface_energy_J_per_m2": 0.79, "work_function_eV": 3.47, "tensile_surface_stress_averaged_over_directions_N_per_m": -0.5, "outer_atoms_move_out_from_slab_middle_A": {"Si": -0.04}}, "ground_state": {"method": "r²SCAN", "program": "dft", "energy_above_hull_meV_per_atom": 0, "magnetic_order": "none"}, "notes_on_the_results": {"notes": ["Another cut of this face gives 0.84 J/m²."]}, "run_times": {"this_property": ["The learned potential PET-OMat, first guess at the structure, which DFT may not use (16 atoms): 11 s on 4 vCPUs (Intel Xeon).", "The learned potential PET-OMat, screening and relaxations of candidate slabs, 3 runs (at most 112 atoms): from 39 s (1 face) to 4.3 min (14 faces) on 16 vCPUs (AMD EPYC), summing to 6.2 min.", "r²SCAN relaxation in a fixed cell, 5 runs (cell with vacuum): from 14 s (16 atoms, 50 k-points, 5 steps) to 46 s (32 atoms, 40 k-points, 5 steps) on 16 vCPUs (Intel Xeon), summing to 2.8 min.", "r²SCAN single point, 8 runs: from 9 s (16 atoms, 105 k-points, cell with vacuum) to 77 s (32 atoms, 90 k-points, cell with vacuum) on 16 vCPUs, summing to 4.4 min.", "Together these used 3.6 vCPU-hours.", "These runs were for 5 cuts of its faces together."]}}